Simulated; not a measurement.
{"formula": "Ca3ZnGe5O14", "space_group": "P321", "property": "Raman spectrum", "method": {"name": "harmonic modes at Γ, from force constants, Born charges and Raman tensors by perturbation theory in r²SCAN, with Placzek's formula for a powder's areas at 532 nm and 300 K, off resonance", "program": "The DFT code, with our own scripts for the modes, their symmetries and their areas", "known_error": "In our tests on 40 insulators, half of 110 measured Raman lines were met within 1.4%, and nine in ten within 7%; the line of largest area was the one that is measured strongest in 8 of 10 crystals (whose spectra we took from memory), and no efficiency was set against a measured one."}, "notes": ["Strongest means of largest area. Widths aren't calculated, and a narrow line may stand taller.", "Only a few kinds of bond are examined in naming a mode's motion, so it may also stretch others.", "The remaining notes are on the crystal's structure and ground state.", "The gap in r²SCAN is typically 20 to 30% too narrow, by our tests."], "caution": "Some of these results are doubtful; see the notes after them.", "values": {"lines_allowed_by_symmetry": 32, "strongest_line_cm-1": 564, "strongest_line_percent_of_area": 21, "strongest_line_efficiency_1e-9_per_cm_per_sr": 83, "total_efficiency_1e-9_per_cm_per_sr": 390, "lines": [{"frequency_cm-1": 86, "symmetry": "E", "area_percent_of_strongest": 48, "kinetic_energy_and_motion": "Ge 58%, O 27%"}, {"frequency_cm-1": 112, "symmetry": "E", "area_percent_of_strongest": 4, "kinetic_energy_and_motion": "O 58%, Ge 27%"}, {"frequency_cm-1": 122, "symmetry": "E", "area_percent_of_strongest": 8, "kinetic_energy_and_motion": "Ca 62%, Zn 23%"}, {"frequency_cm-1": 134, "symmetry": "E", "area_percent_of_strongest": 9, "kinetic_energy_and_motion": "Ge 43%, O 30%, Ca 22%"}, {"frequency_cm-1": 165, "symmetry": "A1", "area_percent_of_strongest": "<1", "kinetic_energy_and_motion": "Ge 55%, O 26%, Ca 18%"}, {"frequency_cm-1": 169, "symmetry": "E", "area_percent_of_strongest": 4, "kinetic_energy_and_motion": "O 32%, Ge 25%, Ca 23%"}, {"frequency_cm-1": 173, "symmetry": "A1", "area_percent_of_strongest": 20, "kinetic_energy_and_motion": "Ge 59%, O 24%, Ca 17%"}, {"frequency_cm-1": 207, "symmetry": "E", "area_percent_of_strongest": 15, "kinetic_energy_and_motion": "Ca 58%, O 28%"}, {"frequency_cm-1": 218, "symmetry": "E", "area_percent_of_strongest": 8, "kinetic_energy_and_motion": "O 42%, Ca 38%, Ge 20%"}, {"frequency_cm-1": 221, "symmetry": "A1", "area_percent_of_strongest": 2, "kinetic_energy_and_motion": "Ca 59%, O 21%, Ge 20%"}, {"frequency_cm-1": 240, "symmetry": "E", "area_percent_of_strongest": 11, "kinetic_energy_and_motion": "O 69%"}, {"frequency_cm-1": 254, "symmetry": "E", "area_percent_of_strongest": 3, "kinetic_energy_and_motion": "Ge 39%, O 38%"}, {"frequency_cm-1": 260, "symmetry": "E", "area_percent_of_strongest": 5, "kinetic_energy_and_motion": "O 59%, Ge 38%"}, {"frequency_cm-1": 280, "symmetry": "A1", "area_percent_of_strongest": 4, "kinetic_energy_and_motion": "O 98%"}, {"frequency_cm-1": 280, "symmetry": "E", "area_percent_of_strongest": 3, "kinetic_energy_and_motion": "O 69%, Ge 25%"}, {"frequency_cm-1": 308, "symmetry": "E", "area_percent_of_strongest": 2, "kinetic_energy_and_motion": "O 57%, Ge 24%, Ca 19%"}, {"frequency_cm-1": 338, "symmetry": "E", "area_percent_of_strongest": 5, "kinetic_energy_and_motion": "O 84%"}, {"frequency_cm-1": 359, "symmetry": "E", "area_percent_of_strongest": 2, "kinetic_energy_and_motion": "O 89%"}, {"frequency_cm-1": 382, "symmetry": "E", "area_percent_of_strongest": 6, "kinetic_energy_and_motion": "O 78%, Ge 19%"}, {"frequency_cm-1": 386, "symmetry": "A1", "area_percent_of_strongest": 15, "kinetic_energy_and_motion": "O 82%, Ge 17%"}, {"frequency_cm-1": 445, "symmetry": "E", "area_percent_of_strongest": "<1", "kinetic_energy_and_motion": "O 81%, Ge 16%"}, {"frequency_cm-1": 509, "symmetry": "A1", "area_percent_of_strongest": "<1", "kinetic_energy_and_motion": "O 92%"}, {"frequency_cm-1": 542, "symmetry": "E", "area_percent_of_strongest": 9, "kinetic_energy_and_motion": "O 84%, Ge 16%; stretches Ge–O"}, {"frequency_cm-1": 556, "symmetry": "E", "area_percent_of_strongest": "<1", "kinetic_energy_and_motion": "O 83%, Ge 16%; stretches Ge–O"}, {"frequency_cm-1": 564, "symmetry": "A1", "area_percent_of_strongest": 100, "kinetic_energy_and_motion": "O 82%, Ge 18%; stretches Ge–O"}, {"frequency_cm-1": 712, "symmetry": "E", "area_percent_of_strongest": 13, "kinetic_energy_and_motion": "O 91%; stretches Ge–O"}, {"frequency_cm-1": 716, "symmetry": "E", "area_percent_of_strongest": 4, "kinetic_energy_and_motion": "O 89%; stretches Ge–O"}, {"frequency_cm-1": 772, "symmetry": "A1", "area_percent_of_strongest": 76, "kinetic_energy_and_motion": "O 94%; stretches Ge–O"}, {"frequency_cm-1": 798, "symmetry": "A1", "area_percent_of_strongest": 81, "kinetic_energy_and_motion": "O 89%; stretches Ge–O"}, {"frequency_cm-1": 804, "symmetry": "E", "area_percent_of_strongest": "<1", "kinetic_energy_and_motion": "O 94%; stretches Ge–O"}, {"frequency_cm-1": 825, "symmetry": "E", "area_percent_of_strongest": 2, "kinetic_energy_and_motion": "O 80%, Ge 19%; stretches Ge–O"}, {"frequency_cm-1": 837, "symmetry": "A1", "area_percent_of_strongest": 6, "kinetic_energy_and_motion": "O 91%; stretches Ge–O"}], "optical_modes_by_where_symmetry_allows_them": {"Raman": "10A1", "infrared": "12A2", "Raman and infrared": "22E"}, "mean_electronic_permittivity": 3.36}, "structure": {"cell": {"a": 8.013, "c": 5.071}, "sites": [["Ca", "3e", 0.4138, 0, 0], ["Zn", "1a", 0, 0, 0], ["Ge", "2d", "1/3", "2/3", 0.5229], ["Ge", "3f", 0.7598, 0, 0.5], ["O", "2d", "1/3", "2/3", 0.1864], ["O", "6g", 0.0845, 0.2318, 0.258], ["O", "6g", 0.1434, 0.6797, 0.6848]], "relaxed_in": "r²SCAN", "starting_structure": "a calculated one from the Alexandria database"}, "ground_state": {"method": "r²SCAN", "program": "dft", "energy_above_hull_meV_per_atom": 25, "magnetic_order": "none"}, "notes_on_the_results": {"notes": ["The line at 798 cm⁻¹ is 81% as strong as the strongest, so a small error could make them change places.", "In the vibration at 564 cm⁻¹, with the largest move of an atom taken as 0.1 Å, the first-order changes of length include −0.01 to +0.06 Å for Ge–O (1.71 to 1.83 Å long, and changing most at 1.83) and −0.08 to 0.00 Å for Ca–O (2.30 to 2.59 Å long, and changing most at 2.44).", "For the three strongest lines, the sites with at least 15% of the kinetic energy are: O3 (80%) in the A1 line at 564 cm⁻¹; O1 (71%) and O3 (16%) in the A1 line at 798 cm⁻¹; O2 (89%) in the A1 line at 772 cm⁻¹. An element's sites are numbered in the structure's order.", "Polar modes are given at their transverse frequencies, with only the Raman area that is scattered within about 15 cm⁻¹ of those. Their longitudinal and oblique waves scatter at other frequencies, up to 870 cm⁻¹, and are left out of the lines, the total and the shares.", "A separate calculation of its harmonic spectrum, by frozen waves, found no imaginary mode at its own wavevectors."]}, "run_times": {"this_property": ["r²SCAN DFPT Γ-point phonons, permittivity and Born charges with their ground state (23 atoms, 36 k-points, further k-points of its own for the field's response): 62 s on 16 vCPUs (AMD EPYC).", "r²SCAN DFPT Raman tensors and χ⁽²⁾ with their ground state (23 atoms, 12 k-points, 45-point k-mesh for the density and further k-points of its own for the field's response): 90 s on 16 vCPUs (Intel Xeon).", "Together these used 41 vCPU-minutes."]}}